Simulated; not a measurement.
{"formula": "Zr2Mn2In", "space_group": "Cmmm", "property": "magnetocrystalline anisotropy and orbital moments", "method": {"name": "r²SCAN with spin–orbit coupling, in the projected form, by second variation, summed by tetrahedra", "program": "dft", "known_error": "On 20 ferromagnetic metals in our tests, given their measured structures and orders, it had the measured easy direction for 16 and the anisotropy constant within a factor of two for 10, but another order can reverse its sign. r²SCAN has no unique form for spins that can tilt. On 60 random magnets with small cells, in the DFT code but with smearing, older PAW data and coarser k-meshes, the spin–orbit part in its multicollinear form, which we trust less, differed from the projected form's by a median of 21%, and had the other sign for 6. In the projected form, second variation came within 10% of self-consistent runs for 56 of the 58 of those that had both."}, "notes": ["These values belong to the calculated collinear order, which may well not be the real one, and another order would have others.", "The anisotropy field is 2K/M, the magnetic hardness is √(K/μ₀M²), and the bound on the energy product is for a coercivity as large as that field.", "The anisotropy is for 0 K, and includes the dipolar energy. We haven't tested the orbital moments against measurements.", "The remaining notes are on the crystal's structure and ground state.", "r²SCAN can give a metal moments that are too large, or that the real one lacks, and can choose the wrong order.", "r²SCAN's large moments on Mn made several metals' volumes over 5% too large in our tests."], "caution": "The crystal's structure or ground state is in some doubt; see the notes after the results.", "structure": {"cell": {"a": 4.567, "b": 14, "c": 3.078}, "sites": [["Zr", "4i", 0, 0.1208, 0], ["Mn", "4j", 0, 0.2984, 0.5], ["In", "2c", 0.5, 0, 0.5]], "relaxed_in": "r²SCAN", "starting_structure": "a calculated one from the Alexandria database"}, "values": {"anisotropy_constant_MJ_per_m3": 0.084, "anisotropy_energy_meV_per_magnetic_atom": 0.026, "easy_axis": "b", "hard_axis": "a", "direction_is_clear_of_the_k_point_error": true, "anisotropy_field_T": 0.23, "magnetic_hardness_parameter": 0.36, "bound_on_the_energy_product_kJ_per_m3": 125, "spin_magnetisation_T": 0.91, "orbital_moments_μB": {"spins along b": {"Mn": 0.0}, "spins along c": {"Mn": 0.004}}}, "ground_state": {"method": "r²SCAN", "program": "dft", "energy_above_hull_meV_per_atom": 129, "magnetic_order": "ferromagnetic", "kind_of_order_is_decided_in_this_method": false}, "notes_on_the_results": {"notes": ["Spin–orbit coupling is added to the collinear state by second variation. In r²SCAN the spin moments within atomic spheres are Zr −0.05, Mn 3.77 μB.", "The easiest direction is b. Spins along c cost 0.0257 meV per magnetic atom more, and along a, the hardest, 0.0516. The barrier between the first two is K = 0.084 MJ/m³, to within about 0.036 from the k-points and how they are summed.", "In meV per magnetic atom, the energy along c less that along b is made of +0.108 from spin–orbit coupling in second variation with smearing, −0.003 from removing the smearing and −0.080 from the dipolar fields between the atoms (without a sample's shape). Half the change in each element's spin–orbit energy is Zr +0.051, Mn +0.017, In +0.034. That splits what two elements cause together equally between them, and would add up to the first part if second order were exact.", "Orbital moments are means over a site's atoms, projected on orthogonalised (Löwdin) atomic orbitals, in second variation, and positive where parallel to the atom's spin.", "The dipolar part is summed over the spin density of the run without spin–orbit coupling. It leaves out each atom's field on itself, taking an atom to be all the points that lie nearest to it. With touching spheres as the atoms, it would be −0.081 meV per magnetic atom, in place of −0.080.", "In its projected form, r²SCAN sees the spin density only along the direction that is being tested, so a tilt of the spins away from that direction has no exchange field.", "The finest k-mesh has 3,072 points. The directions' energies are summed on it by tetrahedra, which have no smearing but converge more slowly with the k-mesh. The density, the spin and orbital moments and the elements' shares have a Gaussian smearing of 0.1 eV. The PAW data and the cutoff, of 528 eV, are the defaults of the DFT code.", "The remaining notes are on the crystal's structure and ground state.", "The crystal's relaxation moved far from the starting structure.", "Another structure of this formula, one built by analogy with a form of Zr₂Ni₂In, in space group P4/mbm, lies 61 meV per atom below the crystal.", "The magnetic order is undecided, since the lowest states are too close to rank with confidence."]}, "run_times": {"this_property": ["r²SCAN single point (5 atoms, 384 k-points, spin-polarised): 13 s on 4 vCPUs (Intel Xeon).", "NumPy and SciPy, dipolar sum over the spin density: 2 s on 4 vCPUs (Intel Xeon).", "r²SCAN single point with force-theorem magnetic anisotropy, continued from the converged state (5 atoms, 384 k-points, 3,072-point k-mesh for the non-self-consistent bands, spin-polarised): 1.7 min on 4 vCPUs (Intel Xeon).", "Together these used 7.7 vCPU-minutes."]}}